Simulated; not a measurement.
{"formula": "Ba2SrAl2As4", "space_group": "C2/m", "property": "effective masses", "method": {"name": "r²SCAN+rVV10 without spin–orbit coupling or phonons, as the bare bands' conductivity masses, averaged over each edge's carriers at 300 K", "program": "The DFT code and BoltzTraP2 26.3.1", "known_error": "In our tests against HSE06 with spin–orbit coupling, r²SCAN's mean masses were 8% off for the electrons of 12 semiconductors and 13% off for the holes of nine, which were mostly too light."}, "notes": ["A carrier's mass is the harmonic mean over directions.", "The distance to the next band is the least at one k-point, among the states within 0.1 eV of the edge.", "Coordinates of k are in the reciprocal axes of the conventional cell."], "caution": "The crystal's structure or ground state is in some doubt; see the notes after the results.", "values": {"electron_mass_mₑ": 0.33, "electron_masses_by_direction_mₑ": {"along b": 0.15, "at 4° from c": 0.6, "at 4° from the normal to the bc plane": 1.3}, "electron_density_of_states_mass_mₑ": 0.46, "effective_density_of_conduction_states_at_300_K_per_cm3": 7.9e+18, "conduction_bottom_at": "zone-boundary point k = (1, 0, 0)", "distance_to_the_next_conduction_band_eV": 0.92, "hole_mass_mₑ": 0.63, "hole_masses_by_direction_mₑ": {"at 10° from c": 0.38, "along b": 0.77, "at 10° from the normal to the bc plane": 1.2}, "hole_density_of_states_mass_mₑ": 1.1, "effective_density_of_valence_states_at_300_K_per_cm3": 2.9e+19, "valence_top_at": "near k = (1, 0.12, 0)", "distance_to_the_next_valence_band_eV": 0.29}, "structure": {"cell": {"a": 16.29, "b": 4.175, "c": 7.9, "beta": 110.69}, "sites": [["Ba", "4i", 0.124, 0, 0.5448], ["Sr", "2a", 0, 0, 0], ["Al", "4i", 0.3281, 0, 0.0263], ["As", "4i", 0.2123, 0, 0.1781], ["As", "4i", 0.4707, 0, 0.2592]], "relaxed_in": "r²SCAN+rVV10", "starting_structure": "a calculated one from the Alexandria database"}, "ground_state": {"method": "r²SCAN+rVV10", "program": "dft", "energy_above_hull_meV_per_atom": 25, "magnetic_order": "none"}, "notes_on_the_results": {"notes": ["The remaining notes are on the crystal's structure and ground state.", "At its size, the gap in r²SCAN+rVV10 is typically 20 to 40% too narrow, by our tests, and can be under half the real one."]}, "run_times": {"this_property": ["r²SCAN+rVV10 single point with band energies, 5 runs (9 atoms, 96 k-points): from 10 s (bands at 69 k-points) to 26 s (bands at 320 k-points) on 16 vCPUs (AMD EPYC), summing to 89 s.", "r²SCAN+rVV10 single point with band energies (9 atoms, 96 k-points, bands at 1 k-point): 6 s on 4 vCPUs (AMD EPYC).", "BoltzTraP2, band interpolation and Boltzmann transport (9 atoms, 3 bands, 563 irreducible k-points): 5 s on 4 vCPUs (AMD EPYC).", "Together these used 24 vCPU-minutes."]}}